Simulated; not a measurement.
{"formula": "HgCd2Te2Se", "space_group": "Cmc2_1", "property": "point defect", "of": {"defect": "Te vacancy"}, "method": {"name": "DD-RSH-CAM supercell at one k-point, with the atoms held where r²SCAN+rVV10 left them after a search in PBEsol, and corrected for its size", "program": "VASP 6.6.1, with our DFT code for the band gap and the permittivities, and pydefect 0.10.1 for the correction", "known_error": "Seven anion vacancies' levels were 0.2 eV from measured ones on average."}, "notes": ["Charges from +2 to 0 were calculated, in a supercell of 48 atoms whose images lie 10.8 Å apart. There, at one mean-value k-point, away from Γ, VASP relaxed eight defect structures with PBEsol, and then, with r²SCAN+rVV10, the best at each charge that the defect held. A relaxation stops, often at its first step in the second functional, once it is predicted to gain under 4 meV more in the first or 8 meV in the second, and that gain is counted. One that runs out of steps may have up to 50 meV left. The size correction (after Kumagai and Oba) uses a static permittivity of 12.6 to 13.7 by axis.", "Only the nearest neighbours are listed, so longer bonds may be left out.", "The remaining notes are on the crystal's structure and ground state.", "Without spin–orbit coupling, a narrow gap in r²SCAN+rVV10 of a compound of Sb, Te, Hg or Tl can be too wide as well as too narrow.", "With spin–orbit coupling a gap in r²SCAN+rVV10 is usually too narrow, so it needn't be nearer the real one than the gap without."], "caution": "Some of these results are doubtful; see the notes after them.", "structure": {"cell": {"a": 13.528, "b": 7.801, "c": 7.404}, "sites": [["Hg", "4a", 0, 0.1631, 0], ["Cd", "8b", 0.158, 0.3232, 0.4751], ["Te", "8b", 0.1656, 0.3336, 0.8561], ["Se", "4a", 0, 0.1575, 0.361]], "relaxed_in": "r²SCAN+rVV10", "starting_structure": "a calculated one from the Alexandria database"}, "values": {"host_band_gap_eV": 1.35, "stable_charges": [2, 0], "further_charges_may_be_stable": true, "transition_levels": [{"charges": "+2/0", "above_valence_band_eV": 0.82, "below_conduction_band_eV": 0.52}]}, "ground_state": {"method": "r²SCAN+rVV10", "program": "our DFT code", "energy_above_hull_meV_per_atom": 35, "magnetic_order": "none"}, "notes_on_the_results": {"notes": ["VASP then ran DD-RSH-CAM on two of the defect's structures and on the perfect cell, with the atoms held. Those are the states that were stable in r²SCAN or might become so, and the hybrid hasn't tested any other charge. The valence-band top is the perfect cell's highest level, moved by r²SCAN's step from its k-point to the true top, and the gap of 1.3 eV is DD-RSH-CAM's by our DFT code. These values leave out spin–orbit coupling, which narrows the ground state's gap by 0.19 eV. DD-RSH-CAM's share of exact exchange falls from 100% at short range to 12% at long range, which is the inverse of the crystal's electronic permittivity, and is half way between at 0.4 Å.", "As the Fermi level rises through the gap, the defect's charge goes from +2 to 0. (+2/0) lies 0.82 eV above the valence-band top and 0.52 eV below the conduction-band bottom. It takes more than one electron at once (negative U), and there the charge +1 lies 0.50 eV higher by a hydrogen-like estimate. No negative state was found to be stable in the gap.", "Counting from the valence-band top, the study from r²SCAN+rVV10's energies, in HSE06's gap of 1.0 eV, has (+2/0) at 0.44 eV. That puts (+2/0) 0.57 eV below HSE06's conduction-band bottom.", "At a charge of +2, its nearest Hg (at first 2.81 Å away) moves about 0.65 Å outwards, and its 3 nearest Cd (at first 2.82 Å away) move about 0.65 Å outwards. At a charge of 0, one Hg atom nearby moves 1.9 Å towards the site, and then has 1 Cd at 2.90 Å, 1 Te at 3.32 Å and 1 Se at 3.39 Å.", "No run was made at a negative charge, since the search stops where PBEsol shows no level of the defect's own for more electrons, so such a state isn't ruled out."]}, "run_times": {"this_property": ["Our DFT code, r²SCAN DFPT permittivity and Born charges with their ground state (12 atoms, 5×5×5 k-mesh, further k-points of its own for the field's response): 9.0 min on 4 vCPUs (Intel Xeon Platinum 8488C).", "Our DFT code, RPA@r²SCAN dielectric matrix at one q-point with its ground state (12 atoms, 2 k-points, 1,630 empty bands, 150 eV screening cutoff): 71 s on 16 vCPUs (AMD EPYC).", "Our DFT code, DD-RSH-CAM single point (12 atoms, 36 k-points): 3.7 min on 16 vCPUs (AMD EPYC).", "Our DFT code, r²SCAN single point, 2 runs (12 atoms): 14 s (3×3×3 k-mesh) and 35 s (5×5×5 k-mesh) on 4 vCPUs (AMD EPYC).", "Our DFT code, r²SCAN single point with band energies (12 atoms, 72 k-points, bands at 76 k-points): 23 s on 16 vCPUs (AMD EPYC).", "Our DFT code, r²SCAN single point with band energies (12 atoms, 72 k-points, bands at 4 k-points): 23 s on 4 vCPUs (AMD EPYC).", "Our DFT code, HSE06 single point (12 atoms, 36 k-points): 2.3 min on 16 vCPUs (AMD EPYC).", "Our DFT code, r²SCAN single point with band energies (12 atoms, 60 k-points, bands at 4 k-points): 24 s on 4 vCPUs (AMD EPYC).", "Our DFT code, r²SCAN DFPT Γ-point phonons, permittivity and Born charges with their ground state (12 atoms, 5×5×5 k-mesh, further k-points of its own for the field's response): 3.7 min on 16 vCPUs (AMD EPYC).", "pydefect, finite-size charge corrections, 10 runs: 2 to 4 s each on 4 vCPUs, summing to 25 s.", "Its runs, timed or not, include those on the perfect crystal, and the semilocal search for the defect's structures."]}}